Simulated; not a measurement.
{"formula": "Ga2S3", "space_group": "Cm", "property": "infrared spectrum", "method": {"name": "r²SCAN+rVV10, from the harmonic vibrations at Γ and the Born charges, with the response to a field in r²SCAN", "program": "dft", "known_error": "In our tests of r²SCAN on 200 measured infrared and Raman lines of 41 crystals, half of the frequencies were within 1.6% and nine in ten within 7%, soft ones worst, but no intensity was compared with a measurement."}, "notes": ["By symmetry, the optical modes are 18A′ + 9A″, seen in both Raman and infrared spectra.", "Only a few kinds of bond are examined in naming a mode's motion, so it may also stretch others.", "The lines are at their harmonic, transverse frequencies. Stability away from Γ wasn't calculated. Intensities are areas, averaged over directions and for a mole of the formula as it's written. A relative one has the largest as 100. Brackets give the direction of the field that is absorbed. Only the main shares of the kinetic energy are given.", "The remaining notes are on the crystal's structure and ground state.", "The gap in r²SCAN+rVV10 is typically 20 to 30% too narrow, by our tests."], "caution": "Some of these results are doubtful; see the notes after them.", "values": {"infrared_active_lines": 27, "strongest_line_cm-1": 293, "its_intensity_km_per_mol": 286, "total_intensity_km_per_mol": 1457, "highest_polar_longitudinal_frequency_cm-1": 438, "lines": [{"frequency_cm-1": 63, "symmetry": "A″ (∥ b)", "relative_intensity": 0, "raman_active": true, "kinetic_energy": "S 70%, Ga 30%"}, {"frequency_cm-1": 66, "symmetry": "A″ (∥ b)", "relative_intensity": 2, "raman_active": true, "kinetic_energy": "S 61%, Ga 39%"}, {"frequency_cm-1": 84, "symmetry": "A″ (∥ b)", "relative_intensity": 12, "raman_active": true, "kinetic_energy": "S 71%, Ga 29%"}, {"frequency_cm-1": 84, "symmetry": "A′ (⊥ b)", "relative_intensity": 1, "raman_active": true, "kinetic_energy": "Ga 59%, S 41%"}, {"frequency_cm-1": 91, "symmetry": "A′ (⊥ b)", "relative_intensity": 0, "raman_active": true, "kinetic_energy": "Ga 70%, S 30%"}, {"frequency_cm-1": 92, "symmetry": "A″ (∥ b)", "relative_intensity": 1, "raman_active": true, "kinetic_energy": "Ga 80%, S 20%"}, {"frequency_cm-1": 101, "symmetry": "A″ (∥ b)", "relative_intensity": 0, "raman_active": true, "kinetic_energy": "Ga 74%, S 26%"}, {"frequency_cm-1": 109, "symmetry": "A′ (⊥ b)", "relative_intensity": 2, "raman_active": true, "kinetic_energy": "Ga 65%, S 35%"}, {"frequency_cm-1": 148, "symmetry": "A′ (⊥ b)", "relative_intensity": 1, "raman_active": true, "kinetic_energy": "Ga 57%, S 43%"}, {"frequency_cm-1": 152, "symmetry": "A′ (⊥ b)", "relative_intensity": 7, "raman_active": true, "kinetic_energy": "Ga 62%, S 38%"}, {"frequency_cm-1": 158, "symmetry": "A′ (⊥ b)", "relative_intensity": 0, "raman_active": true, "kinetic_energy": "Ga 58%, S 42%"}, {"frequency_cm-1": 252, "symmetry": "A′ (⊥ b)", "relative_intensity": 6, "raman_active": true, "kinetic_energy": "S 70%, Ga 30%"}, {"frequency_cm-1": 262, "symmetry": "A″ (∥ b)", "relative_intensity": 52, "raman_active": true, "kinetic_energy": "S 79%, Ga 21%", "motion": "stretches Ga–S"}, {"frequency_cm-1": 266, "symmetry": "A′ (⊥ b)", "relative_intensity": 9, "raman_active": true, "kinetic_energy": "S 77%, Ga 23%"}, {"frequency_cm-1": 276, "symmetry": "A′ (⊥ b)", "relative_intensity": 7, "raman_active": true, "kinetic_energy": "S 79%, Ga 21%"}, {"frequency_cm-1": 293, "symmetry": "A″ (∥ b)", "relative_intensity": 100, "raman_active": true, "kinetic_energy": "S 73%, Ga 27%", "motion": "stretches Ga–S"}, {"frequency_cm-1": 308, "symmetry": "A′ (⊥ b)", "relative_intensity": 11, "raman_active": true, "kinetic_energy": "S 70%, Ga 30%"}, {"frequency_cm-1": 313, "symmetry": "A″ (∥ b)", "relative_intensity": 20, "raman_active": true, "kinetic_energy": "S 80%, Ga 20%", "motion": "stretches Ga–S"}, {"frequency_cm-1": 321, "symmetry": "A″ (∥ b)", "relative_intensity": 7, "raman_active": true, "kinetic_energy": "S 79%, Ga 21%", "motion": "stretches Ga–S"}, {"frequency_cm-1": 333, "symmetry": "A′ (⊥ b)", "relative_intensity": 74, "raman_active": true, "kinetic_energy": "S 77%, Ga 23%", "motion": "stretches Ga–S"}, {"frequency_cm-1": 348, "symmetry": "A′ (⊥ b)", "relative_intensity": 25, "raman_active": true, "kinetic_energy": "S 83%, Ga 17%", "motion": "stretches Ga–S"}, {"frequency_cm-1": 354, "symmetry": "A′ (⊥ b)", "relative_intensity": 94, "raman_active": true, "kinetic_energy": "S 76%, Ga 24%", "motion": "stretches Ga–S"}, {"frequency_cm-1": 365, "symmetry": "A′ (⊥ b)", "relative_intensity": 18, "raman_active": true, "kinetic_energy": "S 74%, Ga 26%", "motion": "stretches Ga–S"}, {"frequency_cm-1": 378, "symmetry": "A′ (⊥ b)", "relative_intensity": 6, "raman_active": true, "kinetic_energy": "S 71%, Ga 29%", "motion": "stretches Ga–S"}, {"frequency_cm-1": 408, "symmetry": "A′ (⊥ b)", "relative_intensity": 7, "raman_active": true, "kinetic_energy": "S 61%, Ga 39%", "motion": "stretches Ga–S"}, {"frequency_cm-1": 416, "symmetry": "A′ (⊥ b)", "relative_intensity": 38, "raman_active": true, "kinetic_energy": "S 78%, Ga 22%", "motion": "stretches Ga–S"}, {"frequency_cm-1": 430, "symmetry": "A′ (⊥ b)", "relative_intensity": 9, "raman_active": true, "kinetic_energy": "S 73%, Ga 27%", "motion": "stretches Ga–S"}]}, "measured": ["Measured on Ga2S3 (γ, F-43m): zone-centre LO phonon 10.8 THz, or 360 cm⁻¹ (298 K, infrared reflectivity).", "Measured on Ga2S3 (γ, F-43m): zone-centre LO phonon 10.8 THz (298 K, infrared reflectivity)."], "structure": {"cell": {"a": 15.758, "b": 3.666, "c": 8.907, "beta": 114.42}, "sites": [["Ga", "2a", 0, 0, 0], ["Ga", "2a", 0.0603, 0, 0.418], ["Ga", "2a", 0.296, 0, 0.6751], ["Ga", "2a", 0.6419, 0, 0.8133], ["S", "2a", 0.1999, 0, 0.4146], ["S", "2a", 0.2399, 0, 0.8783], ["S", "2a", 0.5289, 0, 0.5553], ["S", "2a", 0.5967, 0, 0.0264], ["S", "2a", 0.8942, 0, 0.7275], ["S", "2a", 0.9368, 0, 0.1767]], "relaxed_in": "r²SCAN+rVV10", "starting_structure": "a calculated one from the Alexandria database"}, "ground_state": {"method": "r²SCAN+rVV10", "program": "dft", "energy_above_hull_meV_per_atom": 21, "magnetic_order": "none"}, "notes_on_the_results": {"notes": ["The second strongest line, at 354 cm⁻¹, is 94% as strong as the strongest, so a small error could make them change places.", "The Born charges, as means over directions and each element's atoms, are 2.51 for Ga and −1.67 for S. A line's dipole needn't follow from the mean Born charges, since their principal values run from 1.80 to 2.90 for Ga and from −2.69 to −0.79 for S.", "The remaining notes are on the crystal's structure and ground state.", "The crystal lies 21 meV per atom above another structure of this formula, a measured one (COD 8101056) in space group Cc."]}, "run_times": {"this_property": ["r²SCAN+rVV10 finite-difference Γ-point phonons with their ground state (10 atoms, 81 k-points): 88 s on 16 vCPUs (AMD EPYC).", "r²SCAN DFPT permittivity and Born charges with their ground state (10 atoms, 81 k-points, further k-points of its own for the field's response): 31 s on 16 vCPUs (AMD EPYC).", "Together these used 32 vCPU-minutes."]}}